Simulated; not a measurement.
{"formula": "Ba3Lu4O9", "space_group": "R3", "property": "surface energy and band edges", "of": {"face": "(1 0 -1 4)", "terminations": ["BaO, with Lu at 0.53 Å beneath it as cut", "Lu, with 2 O at 0.31 Å, BaO at 0.81 Å, Lu at 0.98 Å, O at 1.33 Å, O at 1.65 Å, Lu at 2.00 Å, BaO at 2.17 Å, 2 O at 2.64 Å, Lu at 2.97 Å and BaO at 3.50 Å beneath it as cut"]}, "method": {"name": "r²SCAN on a slab, with HSE06 for the band edges that are marked so", "program": "dft", "known_error": "We haven't tested such a face's values against measurement."}, "notes": ["The slab's two sides differ, so its energy and stress are their means, and any pair of numbers is in the order of the terminations.", "The slab is bare and stoichiometric. A learned potential (PET-OMat) chose its cut and starting positions, from which r²SCAN relaxed it, with its middle held. A reconstruction may have been missed.", "The remaining notes are on the crystal's structure and ground state.", "The gap in r²SCAN is typically 20 to 30% too narrow, by our tests."], "caution": "Some of these results are doubtful; see the notes after them.", "values": {"mean_surface_energy_J_per_m2": 1.21, "ionisation_energy_eV": null, "electron_affinity_eV": null, "mean_tensile_surface_stress_averaged_over_directions_N_per_m": 0.8, "outer_atoms_move_out_from_slab_middle_A": [{"Ba": -0.11, "O": 0.12}, {"Lu": -0.1}]}, "structure": {"cell": {"a": 5.999, "c": 24.866}, "sites": [["Ba", "3a", 0, 0, 0], ["Ba", "3a", 0, 0, 0.1617], ["Ba", "3a", 0, 0, 0.5829], ["Lu", "3a", 0, 0, 0.2987], ["Lu", "3a", 0, 0, 0.4234], ["Lu", "3a", 0, 0, 0.7373], ["Lu", "3a", 0, 0, 0.8623], ["O", "9b", 0.0009, 0.5413, 0.5808], ["O", "9b", 0.0137, 0.4429, 0.0247], ["O", "9b", 0.1133, 0.7645, 0.4684]], "relaxed_in": "r²SCAN", "starting_structure": "a calculated one from the Materials Project", "slab": {"atoms": 80, "thickness_A": 19.9, "surface_cell": {"a": 6.0, "b": 10.8, "gamma": 90.0}}}, "ground_state": {"method": "r²SCAN", "program": "dft", "energy_above_hull_meV_per_atom": 0, "magnetic_order": "none"}, "notes_on_the_results": {"notes": ["Once relaxed, the slab seems to have an electric field inside, which tilts its levels from one face to the other. So its levels are unreliable, and aren't given as values.", "Relaxing moves O atoms by up to 1.2 Å, so the values are of a face that has rearranged, and may no longer end as it was cut.", "The cut breaks 12.3 Ba–O (2.69 to 3.27 Å) and 10.8 Lu–O (2.17 to 2.36 Å) bonds per nm², besides 1.5 Ba–O (3.43 Å) contacts, for the two new faces together.", "Another cut of this face gives 1.19 J/m², as the mean of its two sides."]}, "run_times": {"this_property": ["The learned potential PET-OMat, screening and relaxations of candidate slabs, 5 runs (at most 128 atoms): from 80 s (1 face) to 10 min (14 faces) on 16 vCPUs (AMD EPYC), summing to 20 min.", "r²SCAN single point, 26 runs: from 28 s (32 atoms, 28 k-points) to 42 min (80 atoms, 50 k-points, cell with vacuum) on 16 vCPUs, summing to 2.1 h.", "r²SCAN single point, 6 runs: from 15 s (16 atoms, 48 k-points) to 76 s (32 atoms, 6 k-points, cell with vacuum) on 4 vCPUs (AMD EPYC), summing to 2.9 min.", "r²SCAN single point (160 atoms, 25 k-points, cell with vacuum): 38 min on 32 vCPUs (AMD EPYC).", "r²SCAN relaxation in a fixed cell, 8 runs (cell with vacuum): from 2.2 min (32 atoms, 6 k-points, 6 steps) to 2.4 h (160 atoms, 4 k-points, 9 steps) on 16 vCPUs, summing to 3.8 h.", "r²SCAN single point with band energies, 4 runs (cell with vacuum): from 3.6 min (48 atoms, 12 k-points, bands at 29 k-points) to 43 min (160 atoms, 4 k-points, bands at 14 k-points) on 16 vCPUs (AMD EPYC), summing to 71 min.", "r²SCAN single point with band energies, 2 runs (16 atoms, bands at 1 k-point): 6 s (25 k-points) and 21 s (32 k-points) on 4 vCPUs (AMD EPYC).", "HSE06 single point with band energies (16 atoms, 25 k-points, bands at 2 k-points): 92 s on 16 vCPUs (Intel Xeon).", "HSE06 single point, 3 runs (6 k-points, cell with vacuum): from 12 min (32 atoms) to 39 min (48 atoms) on 16 vCPUs (AMD EPYC), summing to 71 min.", "Together these used 159 vCPU-hours.", "These runs were for 9 cuts of its faces together."]}}